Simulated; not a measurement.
{"formula": "Mg5Pt6Zn", "space_group": "Cmmm", "property": "electric field gradients and quadrupole couplings", "method": {"name": "r²SCAN", "program": "dft", "known_error": "These runs use's own PAW data, which differ from the ground state's."}, "notes": ["The gradients are for atoms at rest. Vzz is the tensor's principal value of largest size. A coupling is the size of eQVzz/h, for the isotope's tabulated quadrupole moment Q (Stone, IAEA, INDC(NDS)-0833, 2021). A site's number counts its element's sites in the structure's order.", "Spin–orbit coupling is left out, which can move the gradients at and beside Pt. In our tests it moved some heavy elements' by next to nothing, and Bi's in Bi₂Se₃ by over half."], "caution": "Some of these results are doubtful; see the notes after them.", "structure": {"cell": {"a": 4.174, "b": 12.519, "c": 6.98}, "sites": [["Mg", "2a", 0, 0, 0], ["Mg", "4i", 0, 0.3329, 0], ["Mg", "4j", 0, 0.3349, 0.5], ["Pt", "4l", 0, 0.5, 0.2545], ["Pt", "8n", 0, 0.1653, 0.2536], ["Zn", "2d", 0, 0, 0.5]], "relaxed_in": "r²SCAN", "starting_structure": "a guess, made by putting other elements into another crystal's structure, and relaxing or resizing it with learned potentials"}, "values": {"sites": {"Mg1": {"Vzz_1e21_V_per_m2": -0.53, "asymmetry": 0.22, "isotope": "25Mg", "quadrupole_coupling_size_MHz": 2.53, "highest_NQR_line_MHz": 0.753}, "Mg2": {"Vzz_1e21_V_per_m2": -0.7, "asymmetry": 0.08, "isotope": "25Mg", "quadrupole_coupling_size_MHz": 3.38, "highest_NQR_line_MHz": 1.01}, "Mg3": {"Vzz_1e21_V_per_m2": -0.73, "asymmetry": 0.05, "isotope": "25Mg", "quadrupole_coupling_size_MHz": 3.53, "highest_NQR_line_MHz": 1.06}, "Pt1": {"Vzz_1e21_V_per_m2": 19.5, "asymmetry": 0.11, "Vzz_axis": "along c"}, "Pt2": {"Vzz_1e21_V_per_m2": 20.5, "asymmetry": 0.05, "Vzz_axis": "along c"}, "Zn": {"Vzz_1e21_V_per_m2": -1.85, "asymmetry": 0.11, "isotope": "67Zn", "quadrupole_coupling_size_MHz": 5.46, "highest_NQR_line_MHz": 1.63}}}, "ground_state": {"method": "r²SCAN", "program": "dft", "energy_above_hull_meV_per_atom": 0, "magnetic_order": "none"}, "notes_on_the_results": {"notes": ["By Löwdin's projections in the DFT code, Pt1's d orbitals hold 9.39 electrons, and dxy + dx²−y² − (dxz + dyz)/2 − dz² is −0.07, with z along the axis of Vzz; Pt2's d orbitals hold 9.40 electrons, and dxy + dx²−y² − (dxz + dyz)/2 − dz² is −0.07, with z along the axis of Vzz. These counts move charge from anions to cations, so they compare only between sites with like neighbours, and to about 0.03 electron. A positive imbalance makes Vzz more positive, but uneven p orbitals, which aren't counted, often outweigh it.", "The gradient at Pt1 and Pt2 is what is left of large parts that cancel.", "At Mg1, Mg2, Mg3 and Zn, a coarser mesh of k-points may change the gradient by up to a quarter, or by 0.04 × 10²¹ V/m² where it is small.", "We haven't compared a gradient at Pt1 and Pt2 with measurement, so the known error doesn't cover it."]}, "run_times": {"this_property": ["r²SCAN single point with electric field gradients (12 atoms, 1,050 k-points): 2.4 min on 4 vCPUs (Intel Xeon).", "r²SCAN single point with electric field gradients on a coarser k-mesh as a check (12 atoms, 480 k-points): 37 s on 4 vCPUs (Intel Xeon).", "r²SCAN single point (12 atoms, 480 k-points): 44 s on 4 vCPUs (AMD EPYC).", "Together these used 15 vCPU-minutes."]}}